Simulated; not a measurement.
{"formula": "Sr2ScAlS5", "space_group": "Cmc2_1", "property": "lattice thermal conductivity", "of": {"temperature_K": 600}, "method": {"name": "the phonons' Boltzmann equation with three-phonon, four-phonon and isotope scattering, and wave-like tunnelling between branches, on forces from r²SCAN", "program": "The DFT code, phono3py 4.13 and FourPhonon 1.3, with our own scripts for the force constants", "known_error": "In our test of r²SCAN near 300 K on 44 crystals that are bonded in three dimensions, it lay typically 13% above single crystals' measured values and 50% above polycrystals', and one in ten was off by a factor of 2."}, "notes": ["The crystal is taken as perfectly ordered, and any mixing of its elements on one kind of site, as in a solid solution, would usually lower the conductivity, and greatly if their masses differ widely.", "The conductivity is a mean over directions, for the perfect lattice as it is at 0 K, whether or not that survives to this temperature.", "The force constants were fitted to the forces in 78 randomly displaced supercells, with Born charges found by perturbation theory with r²SCAN.", "The strongest bonds set the cubic forces' share, which says little of a loosely held atom.", "The carriers' medians are weighted by the heat that each mode carries, and that of the free path needn't be the product of the other two. These medians follow whichever modes still carry the heat, so more scattering can raise them.", "The carriers' speed along a direction is only its part that way, and the figures that name no direction are of the mean.", "Branches are counted from the lowest at each wavevector.", "The phonons' mesh has 390 wavevectors, and a listed mode's share of the heat is that of all its equivalent wavevectors together. The modes nearest Γ also stand for the longer waves that the mesh misses, so their shares, and those of the lowest frequencies, depend on the mesh. The four-phonon rates are sampled at random, so the lifetime and share of a mode that is scattered mostly that way can be far off.", "Tunnelling between branches is in the conductivity, and is left out of the shares of the heat and of the medians.", "An element's sites are numbered in the order in which the structure lists them.", "Wavevectors q are in the reciprocal axes of the conventional cell.", "The remaining notes are on the crystal's structure and ground state.", "The gap in r²SCAN is typically 20 to 30% too narrow, by our tests."], "values": {"conductivity_W_per_m_K": 1.3, "conductivity_by_axis_W_per_m_K": {"a": 2.2, "b": 0.79, "c": 0.87}, "isotopically_pure_conductivity_W_per_m_K": 1.3, "conductivity_in_100_nm_grains_W_per_m_K": 1.1, "conductivity_by_axis_within_one_100_nm_grain_W_per_m_K": {"a": 2.0, "b": 0.65, "c": 0.73}, "frequency_below_which_heat_is_carried_in_100_nm_grains_cm-1": {"50%": 64, "90%": 220}, "percent_of_heat_by_the_lowest_three_branches_in_100_nm_grains": 47, "lattice_thermal_diffusivity_mm2_per_s": 0.74, "isochoric_heat_capacity_MJ_per_m3_K": 1.76, "heat_carriers": {"median_free_path_nm": 8.4, "median_speed_km_per_s": 2.4, "median_lifetime_ps": 3.4, "percent_of_heat_capacity_that_carries_half_the_heat": 0.98}, "heat_carriers_along_the_best_direction": {"median_speed_km_per_s": 1.6, "median_lifetime_ps": 2.0, "percent_of_heat_capacity_that_carries_half_the_heat": 2.5}, "heat_carriers_along_the_worst_direction": {"median_speed_km_per_s": 2.3, "median_lifetime_ps": 7.4, "percent_of_heat_capacity_that_carries_half_the_heat": 0.16}, "frequency_below_which_heat_is_carried_cm-1": {"50%": 51, "90%": 195}, "percent_of_heat_by_frequency_cm-1": {"0 to 50": 50, "50 to 100": 21, "100 to 150": 15, "150 to 200": 5, "200 to 250": 3, "250 to 300": 1, "300 to 350": 2, "over 350": 3}, "percent_of_heat_by_branch": {"1": 18, "2": 18, "3": 18, "4": 5, "5": 3, "6": 2, "7 to 54": 36}, "modes_that_carry_the_most_heat": [{"branch": 3, "at": "q = (1/13, 0, 0)", "equivalent_wavevectors": 2, "frequency_cm-1": 40, "speed_km_per_s": 5.8, "lifetime_ps": 9.9, "percent_of_heat": 3.4}, {"branch": 2, "at": "q = (1/13, 1/3, 1/5)", "equivalent_wavevectors": 8, "frequency_cm-1": 34, "speed_km_per_s": 2.9, "lifetime_ps": 11, "percent_of_heat": 2.7}, {"branch": 1, "at": "q = (1/13, 0, 1/5)", "equivalent_wavevectors": 4, "frequency_cm-1": 26, "speed_km_per_s": 2.9, "lifetime_ps": 18, "percent_of_heat": 2.5}, {"branch": 3, "at": "q = (0, 0, 1/5)", "equivalent_wavevectors": 2, "frequency_cm-1": 25, "speed_km_per_s": 4.5, "lifetime_ps": 16, "percent_of_heat": 2.5}, {"branch": 2, "at": "q = (0, 1/3, 0)", "equivalent_wavevectors": 2, "frequency_cm-1": 21, "speed_km_per_s": 3.2, "lifetime_ps": 24, "percent_of_heat": 2.5}, {"branch": 3, "at": "q = (1/13, 1/3, 0)", "equivalent_wavevectors": 4, "frequency_cm-1": 50, "speed_km_per_s": 5.2, "lifetime_ps": 5.1, "percent_of_heat": 2.3}, {"branch": 1, "at": "q = (1/13, 0, 0)", "equivalent_wavevectors": 2, "frequency_cm-1": 21, "speed_km_per_s": 3.2, "lifetime_ps": 21, "percent_of_heat": 2.2}, {"branch": 2, "at": "q = (1/13, 0, 1/5)", "equivalent_wavevectors": 4, "frequency_cm-1": 26, "speed_km_per_s": 3.0, "lifetime_ps": 15, "percent_of_heat": 2.1}], "heat_capacity_weighted_anharmonic_linewidth_percent_of_frequency": 3.9, "cubic_forces_at_classical_thermal_displacements_percent_of_harmonic": 26, "four_phonon_percent_of_heat_carrying_phonons_scattering": 17, "tunnelling_percent_of_conductivity": 20}, "structure": {"cell": {"a": 3.864, "b": 17.317, "c": 12.316}, "sites": [["Sr", "4a", 0, 0.1164, 0], ["Sr", "4a", 0, 0.1298, 0.3616], ["Sc", "4a", 0, 0.2101, 0.6544], ["Al", "4a", 0, 0.4393, 0.2479], ["S", "4a", 0, 0.0495, 0.647], ["S", "4a", 0, 0.2919, 0.0176], ["S", "4a", 0, 0.3132, 0.3019], ["S", "4a", 0, 0.3516, 0.6769], ["S", "4a", 0, 0.5007, 0.4039]], "relaxed_in": "r²SCAN", "starting_structure": "a calculated one from the Alexandria database"}, "ground_state": {"method": "r²SCAN", "program": "dft", "energy_above_hull_meV_per_atom": 12, "magnetic_order": "none"}, "notes_on_the_results": {"notes": ["The conductivity would be 18% higher without four-phonon scattering, and 2% lower in the relaxation-time approximation.", "Our own correction for the longest sound waves, which phono3py's mesh samples poorly, gives 11% of the conductivity.", "The grains' walls are taken to scatter every phonon. The conductivity in grains includes 0.26 W/(m K) of tunnelling, which was calculated again with the walls' scattering added to the modes' widths. The values by axis within one grain include tunnelling.", "Tunnelling isn't calculated again for the mean values without four-phonon scattering and with one isotope of each element, but is held at 0.26 W/(m K).", "By the fitted force constants, the lowest optical mode at Γ is 59 cm⁻¹, with 52% of its kinetic energy on Sr (35% on Sr1 and 17% on Sr2) and 36% on S (13% on S1 and 10% on S2); and the lowest mode of the waves that double the cell, at q = (0, 0, 1/2), is 37 cm⁻¹, moving the atoms mostly along b, with 50% of its kinetic energy on Sr (25% on Sr2 and 25% on Sr1), 34% on S and 10% on Sc. Under 40 cm⁻¹ the fit can be off by tens of cm⁻¹, and can hide a weak instability. A mode can be low because its atoms are heavy, so these shares needn't show which atom is held most loosely.", "A separate calculation of its harmonic spectrum, by frozen waves, found no imaginary mode at its own wavevectors."]}, "run_times": {"this_property": ["Drawing of randomly displaced supercells: 2 s on 4 vCPUs (AMD EPYC).", "r²SCAN single point, 82 runs: from 10 s (54 atoms, 2×2×2 k-mesh) to 41 s (90 atoms, 12 k-points) on 16 vCPUs (AMD EPYC), summing to 25 min.", "r²SCAN DFPT permittivity and Born charges with their ground state (18 atoms, 81 k-points, further k-points of its own for the field's response): 26 s on 16 vCPUs (AMD EPYC).", "phono3py and FourPhonon, phonon Boltzmann transport with three-phonon scattering and randomly sampled four-phonon processes, after a fit of force constants to given forces (18 atoms, 390 three-phonon q-points): 3.5 min on 16 vCPUs (AMD EPYC).", "Together these used 7.7 vCPU-hours."]}}